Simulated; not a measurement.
{"formula": "VN", "space_group": "Fm-3m", "property": "dilute substitutional solute", "of": {"solute": "Te"}, "method": {"name": "r²SCAN supercell, relaxed in a fixed cell and corrected for its strain", "program": "dft", "known_error": "In pure non-magnetic metals, plain r²SCAN missed 22 measured heats of solution by 0.13 eV on average and up to 0.5, 32 changes of volume by 0.6 Å³ and up to 3.8, with transition metals' the worst, and 18 bindings with a vacancy by 0.07 eV and up to 0.2, and all three heats at saturation were 0.3 to 0.7 eV too high; no compound was checked; no magnet was checked in this functional."}, "notes": ["One atom of Te took the place of one of V or N in an antiferromagnetic supercell of 88 atoms that repeats every 9.7 Å, and the atoms were relaxed in the fixed cell. Each of two unlike sites was calculated.", "No site between the atoms was calculated. Each relaxation kept its starting symmetry, so a lower form with less would have been missed. Zero-point motion and the entropy of vibrations are left out.", "The remaining notes are on the crystal's structure and ground state.", "A real form can lie above another if it is made at high pressure or temperature. DFT can also misrank two forms, as r²SCAN puts rutile above anatase, and hcp Co above bcc.", "r²SCAN can give a metal moments that are too large, or that the real one lacks, and can choose the wrong order."], "caution": "Some of these results are doubtful; see the notes after them.", "structure": {"cell": {"a": 4.148}, "sites": [["V", "4a", 0, 0, 0], ["N", "4b", 0.5, 0.5, 0.5]], "relaxed_in": "r²SCAN", "starting_structure": "a measured one from the Crystallography Open Database"}, "values": {"heat_of_solution_from_its_element_eV": null, "heat_of_solution_at_saturation_eV": null, "change_of_volume_Å3_per_solute_atom": null}, "ground_state": {"method": "r²SCAN", "program": "dft", "energy_above_hull_meV_per_atom": 132, "magnetic_order": "antiferromagnetic"}, "notes_on_the_results": {"notes": ["With the Te on N, a check fails. It changes the moments of atoms over 5.1 Å away by up to 0.4 μB, so the supercell has left the crystal's magnetic state. So the numbers below are only as calculated, and none counts as a value.", "Its heat of solution on V is 6.54 eV, counted from trigonal Te (space group P3_121). That is for the growth of the host that favours the solute most, with a chemical potential, counted from the element at 0 K, of −1.42 eV for V, in equilibrium with N₂ gas at 1000 K and 1 bar. It would be 7.00 eV on N, in the growth that favours each. At saturation the heat on V is 6.65 eV, with chemical potentials, counted from the elements at 0 K, of −0.10 eV for Te and −1.42 eV for V, in equilibrium with N₂ gas at 1000 K and 1 bar and solid VTe₂ (structure by analogy). The higher that is, the less dissolves.", "Relaxing moves the nearest atoms: 6 N by 0.01 Å inwards on average. By the cell's stress and the host's bulk modulus, each atom of Te would swell the crystal by 11.1 Å³, or 125% of a mean atom's volume. For the fixed cell's strain, 0.09 eV has been taken off its energy there. For so large a misfit, larger cells changed the heats by up to 0.2 eV in our tests. The Te has next to no moment.", "The remaining notes are on the crystal's structure and ground state.", "The crystal lies 132 meV per atom above another structure of this formula, one from the Materials Project in space group P-6m2.", "In its magnetic order, a distortion strains the crystal by up to 2.0%, which is averaged out in the structure that is given."]}, "run_times": {"this_property": ["Choice of a supercell: 2 s on 16 vCPUs (AMD EPYC).", "r²SCAN single point, 5 runs (spin-polarised): from 24 s (4 atoms, 4,620 k-points) to 8.9 min (88 atoms, 210 k-points) on 16 vCPUs (AMD EPYC), summing to 18 min.", "r²SCAN relaxation in a fixed cell, 4 runs (88 atoms, 3×3×3 k-mesh, spin-polarised): from 1.8 min (5 steps) to 3.5 min (8 steps) on 16 vCPUs (AMD EPYC), summing to 9.7 min.", "Together these used 7.5 vCPU-hours.", "Its runs, timed or not, include those on the perfect crystal, but not any shared ones behind its elements' energies and its competing phases."]}}